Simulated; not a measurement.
{"formula": "Pb2Cu(PO4)2", "space_group": "C2/m", "property": "relaxed structure and formation energy", "method": {"name": "r²SCAN", "program": "dft", "known_error": "On oxides and halides in our tests, it missed measured formation enthalpies by 0.07 eV per atom and volumes by 1% on average. Its competing phases and elements may have used any of our builds. Put on one zero, their energies agreed within 0.13 meV per atom in nine of ten, but about one magnetic run in fifty ended in another state."}, "notes": ["A learned potential took the relaxation's first steps, and DFT finished it. No distortion of lower symmetry was looked for, except any that an order of spins or orbitals brings, so the crystal may be unstable against one.", "The values with spin–orbit coupling rest on a further run, with no atom moved and the spins started along c. All the others leave it out. In our tests on four compounds of Pb, formation energies lay 0.12 eV per atom below measured enthalpies on average without the coupling, and 0.03 below with it.", "The hull is built from a list of measured and predicted phases of these elements, in the same method. Most of those were relaxed by a learned potential and then loosely by DFT, which in a few left the potential's cell as it was.", "In our tests the cohesive energies of 22 transition metals missed by 0.4 eV per atom on average, and a compound carries its elements' errors in proportion.", "Without spin–orbit coupling, which lowers free atoms of Tl, Pb, Bi and Po, the cohesive energy is too high.", "A label such as O1 counts that element's sites, in the structure's order.", "The formation energy is relative to fcc Pb, fcc Cu, black P (measured enthalpies usually start from red P or else from white P, which lies higher) and O₂ molecules.", "Our list of phases has no other structure of this formula, so none was compared.", "r²SCAN binds monovalent Cu in oxides too weakly against divalent Cu and the metal, by about 0.1 eV for each Cu atom in our test against measurement. So it makes Cu₂O unstable against CuO and Cu, though the real one is stable.", "Its gap is called direct or indirect in the zone of the magnetic cell, which is twice as large as the crystal's primitive cell and folds its bands.", "r²SCAN can choose the wrong magnetic order, or give one to a crystal that really has none."], "caution": "Some of these results are doubtful; see the notes after them.", "values": {"formation_energy_eV_per_atom": -1.939, "energy_above_hull_meV_per_atom": 1, "cohesive_energy_eV_per_atom": 4.94, "band_gap_eV": 1.89, "gap_is_direct": false, "least_direct_gap_eV": 1.96, "density_g_per_cm3": 5.8, "volume_Å3_per_atom": 14.72, "magnetic_order": "antiferromagnetic", "kind_of_order_is_decided_in_this_method": true, "net_moment_μB_per_formula_unit": 0.0, "formation_energy_with_spin_orbit_eV_per_atom": -1.882, "band_gap_with_spin_orbit_eV": 1.88, "dimensions_of_bonding": 3, "is_polar": false, "nearest_neighbours_Å": {"P–O": 1.53, "Cu–O": 1.92, "Pb–O": 2.46}, "neighbours": {"Pb": "9 O at 2.46 to 2.99 Å", "Cu": "4 O at 1.92 Å [CuO₄ square, angles 86 to 94°]", "P": "4 O (1 at 1.53, 1 at 1.54 and 2 at 1.56 Å)", "O1": "1 P at 1.54 Å and 3 Pb (2 at 2.72 and 1 at 2.99 Å)", "O2": "1 P at 1.53 Å and 2 Pb at 2.46 and 2.51 Å", "O3": "1 P at 1.56 Å, 1 Cu at 1.92 Å (P–O–Cu 129°) and 2 Pb at 2.78 and 2.82 Å"}, "shortest_distances_of_other_pairs_Å": {"Pb–P": 3.33, "Pb–Cu": 3.85}, "lowest_mixture_of_other_formulas": [{"formula": "Pb3Cu3(PO4)4", "space_group": "C2/c", "share_of_atoms": 0.667, "formation_energy_eV_per_atom": -1.876, "structure_is_from": "the Materials Project"}, {"formula": "Pb3(PO4)2", "space_group": "C2/c", "share_of_atoms": 0.333, "formation_energy_eV_per_atom": -2.068, "structure_is_from": "the Materials Project"}], "energy_above_that_mixture_meV_per_atom": 1}, "structure": {"cell": {"a": 11.629, "b": 5.111, "c": 6.68, "beta": 105.46}, "sites": [["Pb", "4i", 0.3342, 0, 0.2882], ["Cu", "2a", 0, 0, 0], ["P", "4i", 0.3586, 0, 0.7957], ["O", "4i", 0.2307, 0, 0.6534], ["O", "4i", 0.4484, 0, 0.6645], ["O", "8j", 0.1257, 0.2564, 0.0598]], "relaxed_in": "r²SCAN", "before_relaxation": {"source": "a calculated one, made by putting other elements into a structure from the Materials Project or the Crystallography Open Database and relaxing it with the learned potential PET-OMat", "space_group": "C2/m", "cell": {"a": 11.784, "b": 5.159, "c": 6.772, "beta": 106.09}, "sites": [["Pb", "4i", 0.3348, 0, 0.2857], ["Cu", "2a", 0, 0, 0], ["P", "4i", 0.3576, 0, 0.7929], ["O", "4i", 0.2293, 0, 0.6521], ["O", "4i", 0.4465, 0, 0.6627], ["O", "8j", 0.1266, 0.2565, 0.0621]]}}, "notes_on_the_results": {"notes": ["Through its 9 O, Pb shares edges with 5 Pb, 1 Cu and 4 P, and corners with 2 Pb, 2 Cu and 1 P. Through its 4 O, Cu shares edges with 2 Pb, and corners with 4 Pb and 4 P. Through its 4 O, P shares edges with 4 Pb, and corners with 1 Pb and 2 Cu.", "Without a U, the gap in r²SCAN of a compound with moments on an open d shell can be several times too narrow."]}, "run_times": {"relaxation_and_ground_state": ["The learned potential PET-MAD, first guess at the structure, which DFT may not use (13 atoms): 11 s on 4 vCPUs (Intel Xeon).", "r²SCAN single point, 7 runs: from 10 s (13 atoms, 50 k-points, light settings) to 20 s (26 atoms, 25 k-points, spin-polarised, light settings) on 4 vCPUs (Intel Xeon), summing to 91 s.", "r²SCAN single point, 4 runs (26 atoms, spin-polarised, light settings): from 6 s to 10 s (both of those: 32 k-points) on 16 vCPUs, summing to 31 s.", "r²SCAN relaxation, 4 runs (spin-polarised): from 7 s (13 atoms, 50 k-points, 8 steps) to 50 s (26 atoms, 120 k-points, 4 steps) on 16 vCPUs, summing to 1.8 min.", "r²SCAN single point with band energies, 3 runs (26 atoms, spin-polarised): from 7 s (18 k-points, bands at 12 k-points) to 32 s (120 k-points, bands at 114 k-points) on 16 vCPUs (AMD EPYC), summing to 59 s.", "r²SCAN+SOC single point with band energies (26 atoms, 18 k-points, bands at 12 k-points): 21 s on 16 vCPUs (AMD EPYC).", "Together these used 65 vCPU-minutes."]}}